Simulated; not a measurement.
{"formula": "CuGaCl4", "space_group": "P-42c", "property": "infrared spectrum", "method": {"name": "r²SCAN, from the harmonic vibrations at Γ and the Born charges", "program": "dft", "known_error": "In our tests of r²SCAN on 200 measured infrared and Raman lines of 41 crystals, half of the frequencies were within 1.6% and nine in ten within 7%, soft ones worst, but no intensity was compared with a measurement."}, "notes": ["By symmetry, the optical modes are 3A1 + 4B1, seen in Raman spectra alone; 4B2 + 9E, seen in both Raman and infrared spectra; and 4A2, seen in neither.", "Only a few kinds of bond are examined in naming a mode's motion, so it may also stretch others.", "The lines are at their harmonic, transverse frequencies. Stability away from Γ wasn't calculated. Intensities are areas, averaged over directions and for a mole of the formula as it's written. A relative one has the largest as 100, and is null where symmetry forbids the line. Brackets give the direction of the field that is absorbed. Only the main shares of the kinetic energy are given.", "The remaining notes are on the crystal's structure and ground state.", "r²SCAN puts Cu's and Ag's filled d levels too high, so such a compound's gap is typically 1 to 2 eV too narrow, and can close."], "caution": "Some of these results are doubtful; see the notes after them.", "values": {"infrared_active_lines": 13, "strongest_line_cm-1": 357, "its_intensity_km_per_mol": 259, "total_intensity_km_per_mol": 668, "highest_polar_longitudinal_frequency_cm-1": 382, "lines": [{"frequency_cm-1": 51, "symmetry": "E (⊥ c)", "relative_intensity": 0, "raman_active": true, "kinetic_energy": "Cu 52%, Cl 32%, Ga 15%"}, {"frequency_cm-1": 58, "symmetry": "E (⊥ c)", "relative_intensity": 3, "raman_active": true, "kinetic_energy": "Cl 69%, Cu 23%"}, {"frequency_cm-1": 62, "symmetry": "B2 (∥ c)", "relative_intensity": 6, "raman_active": true, "kinetic_energy": "Cu 52%, Cl 46%"}, {"frequency_cm-1": 64, "symmetry": "E (⊥ c)", "relative_intensity": 0, "raman_active": true, "kinetic_energy": "Cl 98%"}, {"frequency_cm-1": 74, "symmetry": "E (⊥ c)", "relative_intensity": 0, "raman_active": true, "kinetic_energy": "Cu 52%, Ga 29%, Cl 19%"}, {"frequency_cm-1": 74, "symmetry": "A2", "relative_intensity": null, "raman_active": false, "kinetic_energy": "Cl 71%, Ga 29%"}, {"frequency_cm-1": 76, "symmetry": "B1", "relative_intensity": null, "raman_active": true, "kinetic_energy": "Cu 83%, Cl 17%"}, {"frequency_cm-1": 123, "symmetry": "B1", "relative_intensity": null, "raman_active": true, "kinetic_energy": "Cl 98%"}, {"frequency_cm-1": 126, "symmetry": "A1", "relative_intensity": null, "raman_active": true, "kinetic_energy": "Cl 100%"}, {"frequency_cm-1": 131, "symmetry": "E (⊥ c)", "relative_intensity": 9, "raman_active": true, "kinetic_energy": "Cl 58%, Ga 39%"}, {"frequency_cm-1": 133, "symmetry": "A2", "relative_intensity": null, "raman_active": false, "kinetic_energy": "Cl 68%, Ga 32%"}, {"frequency_cm-1": 139, "symmetry": "B2 (∥ c)", "relative_intensity": 9, "raman_active": true, "kinetic_energy": "Cl 59%, Ga 38%"}, {"frequency_cm-1": 186, "symmetry": "E (⊥ c)", "relative_intensity": 15, "raman_active": true, "kinetic_energy": "Cl 71%, Cu 28%", "motion": "stretches Cu–Cl"}, {"frequency_cm-1": 189, "symmetry": "B2 (∥ c)", "relative_intensity": 10, "raman_active": true, "kinetic_energy": "Cl 79%, Cu 21%", "motion": "stretches Cu–Cl"}, {"frequency_cm-1": 199, "symmetry": "A2", "relative_intensity": null, "raman_active": false, "kinetic_energy": "Cl 98%", "motion": "stretches Cu–Cl"}, {"frequency_cm-1": 210, "symmetry": "E (⊥ c)", "relative_intensity": 16, "raman_active": true, "kinetic_energy": "Cl 73%, Cu 18%", "motion": "stretches Cu–Cl"}, {"frequency_cm-1": 215, "symmetry": "B1", "relative_intensity": null, "raman_active": true, "kinetic_energy": "Cl 85%", "motion": "stretches Cu–Cl"}, {"frequency_cm-1": 217, "symmetry": "A1", "relative_intensity": null, "raman_active": true, "kinetic_energy": "Cl 100%"}, {"frequency_cm-1": 326, "symmetry": "B1", "relative_intensity": null, "raman_active": true, "kinetic_energy": "Cl 100%", "motion": "stretches Ga–Cl"}, {"frequency_cm-1": 332, "symmetry": "A1", "relative_intensity": null, "raman_active": true, "kinetic_energy": "Cl 100%", "motion": "stretches Ga–Cl"}, {"frequency_cm-1": 351, "symmetry": "B2 (∥ c)", "relative_intensity": 80, "raman_active": true, "kinetic_energy": "Cl 65%, Ga 35%", "motion": "stretches Ga–Cl"}, {"frequency_cm-1": 357, "symmetry": "E (⊥ c)", "relative_intensity": 100, "raman_active": true, "kinetic_energy": "Cl 66%, Ga 34%", "motion": "stretches Ga–Cl"}, {"frequency_cm-1": 360, "symmetry": "E (⊥ c)", "relative_intensity": 9, "raman_active": true, "kinetic_energy": "Cl 63%, Ga 37%", "motion": "stretches Ga–Cl"}, {"frequency_cm-1": 384, "symmetry": "A2", "relative_intensity": null, "raman_active": false, "kinetic_energy": "Cl 63%, Ga 37%", "motion": "stretches Ga–Cl"}]}, "structure": {"cell": {"a": 5.43, "c": 10.141}, "sites": [["Cu", "2e", 0, 0, 0], ["Ga", "2b", 0.5, 0, 0.25], ["Cl", "8n", 0.2358, 0.2665, 0.6261]], "relaxed_in": "r²SCAN", "starting_structure": "a measured one from the Crystallography Open Database"}, "ground_state": {"method": "r²SCAN", "program": "dft", "energy_above_hull_meV_per_atom": 0, "magnetic_order": "none"}, "notes_on_the_results": {"notes": ["The second strongest line, at 351 cm⁻¹, is 80% as strong as the strongest, so a small error could make them change places.", "The Born charges, as means over directions and each element's atoms, are 0.90 for Cu, 2.61 for Ga and −0.88 for Cl. A line's dipole needn't follow from the mean Born charges, since their principal values run from 2.00 to 2.93 for Ga and from −1.57 to −0.50 for Cl."]}, "run_times": {"this_property": ["r²SCAN DFPT Γ-point phonons, permittivity and Born charges with their ground state (12 atoms, 75 k-points, further k-points of its own for the field's response): 62 s on 16 vCPUs (Intel Xeon)."]}}